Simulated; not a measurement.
{"formula": "Na2Cr2PuS6", "space_group": "C2/m", "property": "effective masses", "method": {"name": "r²SCAN without spin–orbit coupling or phonons, as the bare bands' conductivity masses, averaged over each edge's carriers at 300 K", "program": "The DFT code and BoltzTraP2 26.3.1"}, "notes": ["A carrier's mass is the harmonic mean over directions.", "The distance to the next band is the least at one k-point, among the states within 0.1 eV of the edge.", "A density-of-states mass is that of one band with both spins which would hold as many carriers.", "The moments are held in their order, which a real crystal may have lost at 300 K. Another order, even of nearly the same energy, can halve or double a heavy mass.", "In reality an actinide's 5f bands are much changed by spin–orbit coupling and by correlation, which are left out, so the figures for any edge that is made of them are only a rough guide.", "Coordinates of k are in the reciprocal axes of the conventional cell.", "The remaining notes are on the crystal's structure and ground state.", "A partly filled 5f shell has several states in r²SCAN, and a calculation can end in one that is up to 0.1 eV per atom above the lowest, with another gap and another ranking of the magnetic orders.", "r²SCAN puts the filled 5f levels of plutonium too high and the empty ones too low, so the real gap may be much wider than r²SCAN's.", "r²SCAN can choose the wrong magnetic order, or give one to a crystal that really has none."], "caution": "Some of these results are doubtful; see the notes after them.", "values": {"electron_mass_mₑ": 3.4, "electron_masses_by_direction_mₑ": {"along b": 2.4, "along a": 2.4, "normal to the ab plane": 32}, "electron_density_of_states_mass_mₑ": 4.0, "effective_density_of_conduction_states_at_300_K_per_cm3": 2e+20, "conduction_bottom_at": "near k = (0.65, 0, −0.09)", "distance_to_the_next_conduction_band_of_its_spin_eV": 0.34, "distance_to_the_conduction_bottom_of_the_other_spin_eV": 1.25, "hole_mass_mₑ": 4.3, "hole_masses_by_direction_mₑ": {"along b": 2.7, "at 3° from a": 3.8, "at 3° from the normal to the ab plane": 14}, "hole_density_of_states_mass_mₑ": 6.5, "effective_density_of_valence_states_at_300_K_per_cm3": 4.2e+20, "valence_top_at": "zone-boundary point k = (0, 1, 0.5)", "distance_to_the_next_valence_band_of_its_spin_eV": 0.09, "distance_to_the_valence_top_of_the_other_spin_eV": 0.52}, "structure": {"cell": {"a": 6.224, "b": 10.97, "c": 7.038, "beta": 106.71}, "sites": [["Na", "4g", 0, 0.1612, 0], ["Cr", "4h", 0, 0.3334, 0.5], ["Pu", "2c", 0, 0, 0.5], ["S", "4i", 0.2955, 0, 0.2908], ["S", "8j", 0.2454, 0.1822, 0.7065]], "relaxed_in": "r²SCAN", "starting_structure": "a calculated one from the Alexandria database"}, "ground_state": {"method": "r²SCAN", "program": "dft", "energy_above_hull_meV_per_atom": 15, "magnetic_order": "ferromagnetic", "kind_of_order_is_decided_in_this_method": false}, "notes_on_the_results": {"notes": ["HSE06 puts the valence top at Γ, so the holes' masses may differ from these.", "The gap of these bands, 0.73 eV, is well under HSE06's, 1.90, so their edges may be other states than the real ones, or have other shapes.", "The remaining notes are on the crystal's structure and ground state.", "The ground state's moments on plutonium are the spins alone, without the orbital moments that spin–orbit coupling brings. The real moments on plutonium, and their order, may be quite different, or they may vanish.", "The magnetic order is undecided, since the states that were compared may fill their orbitals differently."], "on_the_method": {"known_error": "We have no test on magnets or on bands as narrow as its electrons' and holes', whose masses depend strongly on the functional, and whose real carriers often hop as small polarons."}}, "run_times": {"this_property": ["r²SCAN single point with band energies, 6 runs (11 atoms, 180 k-points, spin-polarised): from 32 s (bands at 77 k-points) to 1.8 min (bands at 320 k-points) on 16 vCPUs, summing to 7.2 min.", "BoltzTraP2, band interpolation and Boltzmann transport (11 atoms, 5 bands, 466 irreducible k-points): 5 s on 4 vCPUs (Intel Xeon).", "Together these used 1.9 vCPU-hours."]}}